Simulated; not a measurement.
{"formula": "TaVO4", "space_group": "I4_1md", "property": "quasiparticle band gap", "method": {"name": "G₀W₀ from r²SCAN, without phonons or spin–orbit coupling, but for the values that name the coupling", "program": "VASP 6.6.1", "known_error": "In our tests on 16 magnetic insulators of 3d metals, G₀W₀ from r²SCAN missed the measured gap, mostly an optical one, by 0.35 eV on average and by 1.1 at worst, and was usually too narrow. Our tests of G₀W₀ on magnets broadened the response by 0.4 eV, and not by 0.1 as here, and didn't use VASP's spectral method."}, "notes": ["The d orbitals of V are filled as in the ground state, but neither r²SCAN nor G₀W₀ has a U.", "The least direct gap is taken within one spin.", "VASP gives the quasiparticle levels, in the ground state's magnetic order, and our own scripts extrapolate them in k-points and basis and interpolate them between k-points.", "Coordinates of k are in the reciprocal axes of the conventional cell.", "The remaining notes are on the crystal's structure and ground state.", "r²SCAN+U can choose the wrong magnetic order, or give one to a crystal that really has none."], "caution": "Some of these results are doubtful; see the notes after them.", "values": {"band_gap_eV": 1.16, "gap_type": "indirect, but nearly direct", "valence_top_at": "near k = (0.56, 0, 0.01)", "conduction_bottom_at": "near k = (0, 0, 0.26)", "least_direct_gap_eV": 1.24, "least_direct_gap_at": "near k = (0, 0, 0.48)", "numerical_error_eV": 0.09, "band_gap_with_spin_orbit_eV": 1.15, "band_gap_in_r²SCAN_eV": 0.53, "distance_between_the_two_spins'_valence_tops_eV": 2.6, "distance_between_the_two_spins'_conduction_bottoms_eV": 0.66, "quasiparticle_weight_at_valence_top": 0.58, "quasiparticle_weight_at_conduction_bottom": 0.6}, "structure": {"cell": {"a": 6.614, "c": 6.091}, "sites": [["Ta", "4a", 0, 0, 0], ["V", "4a", 0, 0, 0.4883], ["O", "8b", 0, 0.2991, 0.4809], ["O", "8b", 0, 0.3022, 0.9947]], "relaxed_in": "r²SCAN+U (U = 1 eV on V)", "starting_structure": "a calculated one from the Materials Project"}, "ground_state": {"method": "r²SCAN+U", "program": "our DFT code", "energy_above_hull_meV_per_atom": 0, "band_gap_eV": 1.26, "band_gap_with_spin_orbit_eV": 1.26, "magnetic_order": "ferromagnetic"}, "notes_on_the_results": {"notes": ["Both edges belong to the majority spin.", "The valence top of the majority spin lies 2.60 eV above the other spin's, and the conduction bottom of the majority spin lies 0.66 eV below the other spin's. The two bottoms lie 0.73 eV apart in r²SCAN+U and 0.86 eV apart in r²SCAN.", "By their charge within the atoms' spheres, at the nearest k-points that were calculated, the states at the top are 74% V d and 13% O p, and those at the bottom 80% V d. Those at the other spin's bottom are 37% Ta d and 37% V d. In these runs r²SCAN's own gap is 0.53 eV. The electrons' permittivity ε∞, in the RPA on r²SCAN's orbitals, is 7.2 on the finest mesh, and 6.8 on the one before. The quasiparticles' weights Z are 0.58 at the top and 0.60 at the bottom.", "Convergence: meshes of 4, 8 and 27 k-points, with the screening and the empty bands cut off at 100 eV, put the two edge states 1.08 eV apart. Extrapolating the mesh changes that by +0.02 eV, and extrapolating the basis by +0.06 eV. These steps are numerical, and only their sum is G₀W₀'s gap. The basis's effect was found on a coarse mesh, with cutoffs of up to 400 eV, and carried to these states by a fit on their orbitals. The gap's numerical error is about ±0.09 eV, mostly from the basis. The error of the conduction bottoms' distance is about ±0.10 eV.", "With spin–orbit coupling and the spins along c, the gap is 1.15 eV and the two spins' conduction bottoms lie 0.64 eV apart. The shifts are those of like states in self-consistent r²SCAN+U, at the edges' k-points and others near them in energy. That run has a U of 4 eV, starts from the collinear filling of the d orbitals, and tries no other.", "With a weight Z as low as 0.58 the one-step correction is unreliable, which the numerical error doesn't cover.", "The main G₀W₀ runs broaden the response by 0.1 eV, on 512 frequencies, and find the self-energy by VASP's spectral method, with their GW step on an unpatched build. Those for the basis's effect, of which only the differences are used, broaden it by 0.4 eV, on 128, without that method. The numerical error has no term for either broadening, which can leave the gap too wide where the starting gap is narrow.", "The numerical error leaves out that of the integral over frequency in the basis's runs, which is least accurate for empty d levels."]}, "run_times": {"this_property": ["Our DFT code, r²SCAN+U single point with band energies (12 atoms, 360 k-points, bands at 4 k-points, spin-polarised): 15 s on 4 vCPUs (Intel Xeon 6975P-C)."]}}